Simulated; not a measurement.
{"step": "CoCp(CO)2* → Co(CO)2* + (Cp)*", "covered_by": "Cl*, 10 in the cell, or 6.4 a nm²", "abbreviations": {"Cp": "cyclopentadienyl, C5H5"}, "face": "CoSi(100)", "about": "Part of a network of reactions for the thermal atomic layer deposition of CoSi on itself. The slab was cut from the crystal at rev-vdW-DF2's lattice (a = 4.419 Å), and is 7.5 Å thick, with its lowest 50% of atoms held and Co and Si outermost. In rev-vdW-DF2 it had the lowest surface energy, by only 1 to 3%, of 29 endings of 6 low-index faces that aren't polar, each in its smallest cell, at chemical potentials midway between those of the film's equilibria with its two neighbouring solids. In rev-vdW-DF2's tests of this slab with Cl, CO and an adatom, a finer k-mesh than the energies' moved an energy of adsorption by up to 0.008 eV (0.5%), a wider cell (where the site was the same) by 0.005 eV (0.3%), and more held layers by 0.01 eV (0.7%), where the percentages are of those energies' mean size. The clean slab has no moment in rev-vdW-DF2, but r²SCAN+rVV10 has a magnetic state that is 20 meV an atom lower, which isn't used.", "method": "Plane-wave PAW DFT in our DFT code. rev-vdW-DF2 made the structures and vibrations, from starts that learned potentials proposed, and r²SCAN+rVV10, optB88-vdW and RPBE are single points on those structures. optB88-vdW is close kin to rev-vdW-DF2, so their agreement shows little. RPBE has no dispersion, so it binds large fragments too weakly, to the slab and to each other. A star marks what is adsorbed. Energies are electronic, with no zero-point energy unless they say so. PET-MAD ran with D3 dispersion. The slab is Co64Si64, with its lowest 64 atoms held, in a cell of 1.56 nm² by 25 Å, with a dipole correction. Its k-mesh is 2×2 shifted for structures and 2×2 shifted for energies, which are extrapolated from a Gaussian smearing of 0.2 eV. Each energy had a search for lower electronic states. rev-vdW-DF2's also tested for a magnet, and the other methods have spin only where it found one. In a bond or a structure the slab's atoms are marked (s) and the layer's (l), and z is from the slab's highest atom under the layer alone. Atoms count as bonded within 1.22 times the sum of their covalent radii plus 0.1 Å, and hollows of different stacking aren't told apart. Wavenumbers are with the slab held still, so by the reduced mass the stretch of a bond to one of its atoms is too low, by up to about half where that atom is much the lighter. The layer is held still too, so the stretch of a heavy atom's bond to one of its light atoms can be several times too low. The layer's copies are spectators, and whatever the equation names is added to them. Every structure has that same count, which stay whole on the slab but are arranged anew, and its energy is taken against the layer alone, as its own search arranged it, which needn't be the lowest way. What is added can squeeze the spectators into the rest of a small cell, which can cost more than on a wide face at this coverage. Only a metal atom that is added, bare or in a complex, may bond to spectators, and not if one of its ligands is their like. Any other bond to one counts as another species, and so as another step. Whether such a layer would form, or last at a process's temperature, isn't tested here. Each reactant and product is at its lowest found, in a cell of its own with the whole layer. But CoCp(CO)2* was sought by landing the free molecule, so a lower form may lie behind a barrier. A path may pass through such a form, and the values still count from the given one.", "the_layer_alone_in_rev-vdW-DF2": {"copies_by_their_bonds": {"Cl to 1 Co and 1 Si": 6, "Cl to 1 Co": 2, "Cl to 1 Si": 2}}, "search": "The learned potential PET-MAD began 32 scans, tried tops in 96 further arrangements of the spectators, and refined the lowest. DFT tried 2 of its lowest paths, and a lower one may exist. Moves between sites, of the spectators too, are taken to be faster than the step.", "known_errors": ["Against 15 barriers of small molecules on Ru, Rh, Ir and NiAl, derived from measurements (three are those of functionals that match molecular beams, one of them RPBE), the mean absolute error was 0.41 eV (46% of the mean size) in rev-vdW-DF2, 0.50 (55%) in r²SCAN+rVV10, 0.35 (39%) in optB88-vdW and 0.16 (18%) in RPBE. On average rev-vdW-DF2 put the 7 from the gas 0.56 eV (77%) too low, the 5 splittings on the surface 0.29 eV (31%) too low and the 3 recombinations 0.28 eV (22%) too high. In rev-vdW-DF2, 29 differences between them of over 0.2 eV (0.87 on average) were 58% off, and 86% had the right sign. So rev-vdW-DF2 missed our pass mark (0.2 eV and 25%, with differences under 50% off and 85% right in sign). RPBE met it. Trends between faces are barely tested. No measured case had a halogen, a precursor or a large ligand, or was on Mo or a silicide.", "In all 26 whole reactions that were checked against tabulated enthalpies (of metal halides, carbonyls and RuO₄), all four methods put the way from the gaseous precursor to the film too far uphill, by a mean 1.6 to 1.9 eV a molecule (47% to 57% of the mean size). Their spread doesn't show this error, and how it's shared among the steps is unknown.", "That check is of clean faces. Among spectators only two values were checked, water's binding among O on Ru and CO's barrier to burning among O on Rh (with 0.44 of a layer, against the measured 0.5), and the mean absolute error was 0.18 eV (20% of the mean size) in rev-vdW-DF2, 0.33 (37%) in r²SCAN+rVV10, 0.18 (21%) in optB88-vdW and 0.27 (30%) in RPBE. These are too few for a pass.", "A lower arrangement may exist. A fragment that is no step's reactant has seldom had such a start.", "Of 161 random states and tops on covered faces, a search twice as long from another seed found one lower by over 0.1 eV for 29 (18%), by 1.12 eV at most, and only a higher one for 25. It found one for 1 of the 2 that had none.", "In 14 random cases with no spin in the narrower cells, VASP's r²SCAN+rVV10 gave the saddles' heights over their two ends within 0.008 eV of this program's on average (1.0% of their mean size), and 0.04 eV at worst."], "outcome": "The top is a saddle that was converged on DFT's forces, with a negative curvature along its mode. DFT relaxations from its two sides gave the structures before and after it. Those could stop at 0.05 eV/Å, so either may be a shelf and no true minimum. It's the highest point of a path of several stages, not all of which DFT followed.", "top_above_the_reactants_eV": {"covered": {"rev-vdW-DF2": 1.59, "r²SCAN+rVV10": 1.88, "optB88-vdW": 1.55, "RPBE": 1.72, "range": "0.33 eV, 20% of their mean size (0.33 eV without RPBE)"}}, "top_above_the_free_molecule_eV": {"covered": {"rev-vdW-DF2": 0.25, "r²SCAN+rVV10": 0.31, "optB88-vdW": 0.05, "RPBE": 2.66, "range": "2.61 eV, 319% of their mean size (0.26 eV without RPBE)", "signs": "agree"}}, "rates": {"about": "By transition-state theory, at kT/h over the highest in free energy of the top and the two sides, with no tunnelling, diffusion or count of equivalent paths. Where two fragments meet, a constant is per site, and is to be multiplied by both coverages. The adsorbate's atoms vibrate harmonically on a rigid slab, with imaginary modes and those under 50 cm⁻¹ raised to that, which understates the entropy of what is loosely bound. They leave out the layer's own vibrations and the entropy of its arrangements. The products apart have no energy here, so no rise to them is counted.", "°C": [200, 300, 400], "forward": {"rev-vdW-DF2_zero_point_change_to_the_top_eV": -0.08, "rev-vdW-DF2_prefactor_over_the_top_at_300_°C_per_s": "8.5e+12", "log10_rate_constant_per_s": {"rev-vdW-DF2": [-3.2, -0.3, 1.7], "r²SCAN+rVV10": [-6.3, -2.9, -0.5], "optB88-vdW": [-2.7, 0.1, 2.0], "RPBE": [-4.6, -1.5, 0.7], "range": [3.6, 3.0, 2.5], "range_without_RPBE": [3.6, 3.0, 2.5]}}, "from_the_gas": {"about": "Of an ideal gas that is trapped at every collision, and then either leaves or takes this step, on 15 sites a nm². It assumes a free way to where the path begins, which may be a ready hole in the layer, so the real chance may be orders of magnitude lower.", "collisions_per_site_and_s_at_10_Pa": [6000.0, 5500.0, 5000.0], "log10_chance_per_collision_if_the_way_in_is_free": {"rev-vdW-DF2": [-8.9, -8.3, -7.9], "r²SCAN+rVV10": [-9.6, -8.9, -8.4], "optB88-vdW": [-6.8, -6.6, -6.4], "RPBE": [-34.6, -29.5, -25.9], "range": [27.8, 22.9, 19.5], "range_without_RPBE": [2.8, 2.3, 2.0]}}}, "in_rev-vdW-DF2": {"apart": {"CoCp(CO)2*": "Co to 1 Co and 1 Si; C to 1 Co"}, "along_the_path": {"before": {"eV_against_the_top_on_the_structures_mesh": -0.12, "parting_Co1–C6_Å": 2.1, "bonded": "Co to 2 Co and 1 Si; C to 1 Si; C to 1 Co"}, "top": {"eV_against_the_top_on_the_structures_mesh": 0.0, "parting_Co1–C6_Å": 2.56, "bonded": "Co to 2 Co and 3 Si; C to 1 Si; C to 1 Co"}, "after": {"eV_against_the_top_on_the_structures_mesh": -0.09, "parting_Co1–C6_Å": 3.21, "bonded": "Co to 2 Co and 3 Si; C to 1 Si; C to 1 Co"}}, "at_the_top": {"bonds_to_the_slab_Å": {"Co1–Si(s)": [2.4, 2.63, 2.67], "Co1–Co(s)": [2.45, 2.5], "C4–Si(s)": [2.02], "C14–Co(s)": [1.91]}, "own_bonds_Å": {"C2–C4": 1.47, "C4–C6": 1.49, "C6–C8": 1.39, "C2–C10": 1.38, "C8–C10": 1.42, "Co1–C12": 1.76, "C12–O13": 1.15, "Co1–C14": 1.9, "C14–O15": 1.18}, "bader_charge_e": -0.52, "bader_charges_e": {"Co1": 0.3, "C2": -0.04, "C4": -0.49, "C6": -0.09, "C8": -0.01, "C10": -0.01, "C12": 0.95, "O13": -1.09, "C14": 0.73, "O15": -1.09}, "work_function_eV": {"the_layer_alone": 6.02, "with_it": 5.59}, "moment_of_the_cell_μB": 0.84, "wavenumbers_cm-1": "74i 76 85 91 105 132 140 156 162 176 203 244 255 349 415 427 442 460 510 538 618 732 744 804 808 871 894 925 958 985 1053 1074 1103 1207 1274 1366 1391 1478 1803 1999 2983 3117 3129 3152 3164", "to_the_nearest_spectators_Å": ["H7–Cl(l) 2.44", "H3–Cl(l) 2.73", "H3–Cl(l) 2.86"], "structure_Å": "Co1 0.00 0.00 1.10; C2 -2.92 -2.53 2.27; H3 -3.72 -3.13 1.86; C4 -1.50 -2.71 1.95; H5 -1.12 -3.75 1.98; C6 -0.80 -1.73 2.81; H7 0.24 -1.82 3.09; C8 -1.76 -1.04 3.55; H9 -1.55 -0.25 4.27; C10 -3.06 -1.51 3.19; H11 -4.00 -1.13 3.58; C12 0.85 0.49 2.57; O13 1.29 0.71 3.61; C14 -1.68 0.83 1.42; O15 -2.05 1.61 2.23; Co(s) 0.33 -0.73 -1.22; Si(s) -0.64 1.52 -0.95; Si(s) 1.88 0.82 -0.15; Si(s) -1.13 -2.18 0.04; Co(s) -2.11 -0.02 -0.23; Cl(l) 1.86 -3.23 1.94; Cl(l) -6.42 -2.83 1.68; Cl(l) -4.76 -5.79 2.03"}}, "notes": ["On the clean face's lowest proposed path DFT found no saddle, as it only rises towards the products, so there is no top to compare.", "In RPBE the reactant lies above the free molecule at this structure, so barriers and rates from that state mean little there."], "doubts": ["The barrier to getting through the layer from the gas has no estimate here, and may be what limits this step.", "Some of these results are doubtful; see the notes after them."], "notes_on_the_results": {"doubts": ["CoCp(CO)2*, with the layer, moves an atom of the slab by about 1.14 Å, so it doesn't simply lie on the face as that was cut.", "CoCp(CO)2* has a moment, but r²SCAN+rVV10 would make the whole slab a magnet. So that method ran without spin, and its energy includes rev-vdW-DF2's change with spin, of -0.01 eV.", "The top, with the layer, moves an atom of the slab by about 1.2 Å, so it doesn't simply lie on the face as that was cut.", "The top has a moment, but r²SCAN+rVV10 would make the whole slab a magnet. So that method ran without spin, and its energy includes rev-vdW-DF2's change with spin, of -0.02 eV."]}, "run_times": ["a search for a fragment's layers with the learned potential PET-MAD (152 atoms): 6,152 s on 16 vCPUs (AMD EPYC).", "anneals by molecular dynamics, and relaxations with a learned potential, and not DFT (138 atoms): 116 s on one shared H100.", "relaxations with a learned potential, and not DFT (138 atoms): 2 s on one shared H100.", "rev-vdW-DF2 relaxation of a slab in our DFT code, 5 runs (138 atoms): 131 to 196 s each on 16 vCPUs (AMD EPYC).", "rev-vdW-DF2 single point on a slab in our DFT code, with a search for lower electronic states, 4 runs (138 to 153 atoms): 52 to 1,769 s each on 16 vCPUs (AMD EPYC, Intel Xeon).", "a search for a fragment's poses with the learned potential PET-MAD (143 atoms): 3,022 s on 16 vCPUs (AMD EPYC).", "a search for a step's saddles with the learned potential PET-MAD, 2 runs (143 to 153 atoms): 4,261 to 10,503 s each on 16 vCPUs (AMD EPYC).", "a search for a fragment's poses among spectators with the learned potential PET-MAD (153 atoms): 2,489 s on 16 vCPUs (Intel Xeon).", "rev-vdW-DF2 search for a saddle and its ends in our DFT code, with the learned potential PET-MAD choosing the steps (153 atoms): 3,518 s on 16 vCPUs (AMD EPYC).", "r²SCAN+rVV10 single point on a slab in our DFT code, with a search for lower electronic states, 2 runs (138 to 153 atoms): 258 to 284 s each on 16 vCPUs (AMD EPYC, Intel Xeon).", "optB88-vdW single point on a slab in our DFT code, with a search for lower electronic states, 2 runs (138 to 153 atoms): 83 to 2,544 s each on 16 vCPUs (AMD EPYC, Intel Xeon).", "RPBE single point on a slab in our DFT code, with a search for lower electronic states, 2 runs (138 to 153 atoms): 59 to 698 s each on 16 vCPUs (AMD EPYC).", "rev-vdW-DF2 force constants of an adsorbate by finite differences in our DFT code, 3 runs (153 atoms): 1,772 to 4,796 s each on 16 vCPUs (AMD EPYC, Intel Xeon)."]}